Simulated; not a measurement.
{"formula": "Y2Hf2O5Se2", "space_group": "I4/mmm", "property": "point defect", "of": {"defect": "N on Se's site"}, "method": {"name": "r²SCAN supercell at one k-point, searched from several starting structures in PBEsol, corrected for its size, and set against HSE06's band edges", "program": "VASP 6.6.1, with our DFT code for the band edges and the permittivity, and pydefect 0.10.1 for the correction", "known_error": "Twenty-four acceptors' levels were 0.26 eV from measured ones on average, and mostly too deep, and localised holes were up to 0.8 eV too deep; formation energies were 0.5 eV off for Schottky and Frenkel pairs, nearly all in halides, and a like calculation of neutral oxygen vacancies was 0.8 eV off."}, "notes": ["Charges from +1 to −1 were calculated, in a supercell of 99 atoms whose images lie 11.8 Å apart. There, at one mean-value k-point, away from Γ, VASP relaxed nine defect structures with PBEsol, and then, with r²SCAN, the best at each charge that the defect held. A relaxation stops, often at its first step in the second functional, once it is predicted to gain under 4 meV more in the first or 8 meV in the second, and that gain is counted. One that runs out of steps may have up to 50 meV left. The size correction (after Kumagai and Oba) uses a static permittivity of 13.2 to 16.7 by axis.", "N₂ and O₂ are taken as no richer than at 1000 K and 1 bar, and all else is at 0 K.", "The remaining notes are on the crystal's structure and ground state.", "The gap in r²SCAN is typically 20 to 30% too narrow, by our tests.", "With spin–orbit coupling a gap in r²SCAN is usually too narrow, so it needn't be nearer the real one than the gap without."], "caution": "Some of these results are doubtful; see the notes after them.", "structure": {"cell": {"a": 3.944, "c": 24.362}, "sites": [["Y", "4e", 0, 0, 0.3343], ["Hf", "4e", 0, 0, 0.0796], ["O", "2a", 0, 0, 0], ["O", "8g", 0, 0.5, 0.1031], ["Se", "4e", 0, 0, 0.2065]], "relaxed_in": "r²SCAN", "starting_structure": "a calculated one, made by putting other elements into a structure from the Materials Project or the Crystallography Open Database and relaxing it with the learned potential PET-OMat"}, "values": {"host_band_gap_eV": 3.1, "stable_charges": [0, -1], "further_charges_may_be_stable": true, "transition_levels": [{"charges": "0/-1", "above_valence_band_eV": 0.74, "below_conduction_band_eV": 2.36, "kind": "hole localised at the defect"}], "formation_energy_with_fermi_level_at_valence_band_top_eV": {"+1": 3.73, "0": 3.28, "-1": 4.02}, "formation_energy_with_fermi_level_in_mid_gap_eV": 2.47, "growth_for_these_energies": {"favours_the_defect": "most", "chemical_potentials_from_elements_at_0_K_eV": {"N": -1.03, "Se": -1.06}, "in_equilibrium_with": ["the phases into which the crystal would decompose, in its place", "N₂ gas at 1000 K and 1 bar", "solid HfO₂ from the Materials Project", "solid Y₂Se₃ from the Materials Project", "solid Y₂O₂Se from the Materials Project", "solid Hf₂N₂Se (structure by analogy)"]}, "unpaired_electrons": {"0": 1, "-1": 0}, "capture_of_a_carrier": {"charge_before": 0, "captures": "electron", "zero_phonon_line_eV": 2.36, "relaxation_energy_eV": 0.79, "mean_phonon_energy_meV": 44, "huang_rhys_factor": 18.1, "classical_barrier_to_nonradiative_capture_eV": 0.77, "emission_peak_if_radiative_eV": 1.57, "emission_width_at_300_K_eV": 0.53}}, "ground_state": {"method": "r²SCAN", "program": "our DFT code", "energy_above_hull_meV_per_atom": 35, "magnetic_order": "none"}, "notes_on_the_results": {"notes": ["Aligned by the mean electrostatic potential, HSE06's valence-band top lies 0.28 eV below r²SCAN's, and its conduction-band bottom 0.23 eV above r²SCAN's, whose gap is 2.60 eV with the supercell's settings. These values leave out spin–orbit coupling, which narrows the ground state's gap by 0.14 eV. Unless it is said below, a deep level stays put while those edges move, so its depth changes by that edge's shift.", "At the level (0/−1) the hole is localised on a single N (one with 1 Hf and 4 Y neighbours). Its energy is taken from the orbital that it empties, in the distorted cell with that orbital filled, since r²SCAN would spread it out, and moves with the valence-band top from r²SCAN to HSE06. It isn't known whether the defect can turn positive, since no starting structure put a second hole into the first one's distortion.", "At a charge of −1, it has 1 Hf at 2.30 Å, 4 Y at 2.47 to 2.57 Å and 4 O at 2.74 to 2.76 Å, where Se had 5 Y at 2.96 to 3.12 Å, 1 Hf at 3.09 Å, 4 O at 3.20 Å and 4 Se at 3.50 Å (of which 1 Y is now 4.02 Å away and 4 Se are now 3.91 to 3.94 Å away), and lies 0.7 Å off the site. At a charge of 0 the defect has the localised hole. 61% of its orbital is on one N, with 11% on one Hf nearby. The N's bond to Hf, of 2.30 Å, lengthens by 0.20 Å, and its 4 bonds to Y, of 2.47 to 2.57 Å, lengthen by between 0.10 and 0.13 Å.", "At a charge of +1 it or the atoms near it can rearrange, but the best such structure that was found misses being stable by 0.45 eV where it comes nearest: it has 3 Se at 1.98 to 3.67 Å, 3 Y at 2.29 to 3.14 Å and 2 O at 2.98 to 3.21 Å, where Se had 5 Y at 2.96 to 3.12 Å, 1 Hf at 3.09 Å, 4 O at 3.20 Å and 4 Se at 3.50 Å (of which 2 Y are now 3.36 to 3.98 Å away, 1 Hf is now 3.47 Å away, 2 O are now 3.57 to 3.79 Å away and 1 Se is now 4.14 Å away), and lies 1.0 Å off the site, and one Se atom has moved 0.7 Å towards the defect's site.", "These energies put the crystal 35 meV per atom above its competing phases of other formulas, so it is taken as level with them, which narrows the chemical potentials' range or fixes them.", "At a charge of 0 the defect can capture an electron from the conduction-band bottom, which frees 2.36 eV. The atoms then move, by 2.8 amu^½ Å in mass-weighted distance, and give 0.79 eV to phonons, so the emission peaks at 1.57 eV. Of that relaxation, 0.22 eV is the correction for the cell's size, mostly for the ions' polarisation beyond it. The motion and its forces are only those within the cell. By the forces that set off that motion, the phonons' mean energy is 44 meV, and so the Huang–Rhys factor is 18. That makes the band 0.44 eV wide at half its height in the cold, and 0.53 eV at 300 K. The two states' parabolas cross 0.77 eV up, which is the classical barrier to capture without light. Any error in HSE06's gap passes into these energies. Stiff modes rule the phonons' mean energy, so the Huang–Rhys factor is a lower bound. In our tests in GaN, this method's emission peaks were 0.15 to 0.9 eV too low.", "Only the nearest neighbours are listed, so longer bonds may be left out. HSE06 often makes so wide a gap too narrow, by a few tenths of an eV or, in the widest, by over 2 eV, so levels may lie further from one edge or both than is given, and one just inside the true gap may be missed. The edges' error also passes into the formation energies of charged states, and of those with a shallow or localised carrier."]}, "run_times": {"this_property": ["Our DFT code, HSE06 single point (11 atoms, 49 k-points): 27 s on 16 vCPUs (AMD EPYC).", "Our DFT code, r²SCAN single point with band energies (11 atoms, 144 k-points, bands at 4 k-points): 10 s on 4 vCPUs (AMD EPYC).", "Our DFT code, r²SCAN DFPT Γ-point phonons, permittivity and Born charges with their ground state (11 atoms, 100 k-points, further k-points of its own for the field's response): 35 s on 16 vCPUs (AMD EPYC).", "pydefect, finite-size charge corrections, 15 runs: 2 to 5 s each on 4 vCPUs (AMD EPYC), summing to 51 s.", "Its runs, timed or not, include those on the perfect crystal, and any on an element, but not those behind its hull of competing phases."]}}